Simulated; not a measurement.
{"material": "amorphous Mg₂P₂O₇ on Si", "family": "amorphous insulators on silicon, germanium and other cubic channels", "design": {"channel": "Si", "host": "P", "guest": "Mg", "share": 0.5, "nitrogen": 0}, "what": "one cell of amorphous Mg₂P₂O₇", "formula": "Mg22O77P22", "method": "Quenched from the melt with the learned potential PET-MAD, which also gave the vibrations, and relaxed with its cell in r²SCAN (our DFT code). The gap with vibrations is from one snapshot, so its difference from the gap at rest is noisy. A gap is at Γ. It passes over one filled level for every 20 anions, and up to as many empty ones that are spread over fewer than ten atoms. The optical permittivity is from r²SCAN in VASP.", "check_against_measurements": {"summary": "This method failed its check, against internal photoemission from one group on 12 channels and photoemission from seven groups on silicon. Between channels, a change in the insulator's conduction edge over the channel's valence edge was 0.68 eV off (root mean square), where 0.5 was allowed and predicting no change gives 0.70. A change of insulator was 0.69 eV off for electrons, against 0.64, and 0.87 for holes, against 0.92. Without silica, both were about twice as far off as predicting no change. Against internal photoemission, the conduction edges of insulators other than silica lay 0.5 eV too low on silicon, on average, and 0.5 eV too high on germanium. Barriers for holes were 0.7 eV too high on average, and Al₂O₃'s and HfO₂'s on silicon 0.9 to 2.3 eV too high. Nine of the alloy channels weren't compared, SiGe among them. The channel's gap, which the barrier for electrons subtracts, is unchecked, as are the density, the permittivity and the bonds.", "properties": {}}, "caveats": ["By our own rule, a cell is partly crystallised if its cations' strongest Bragg peak is over half a perfect crystal's. Glassy ones have 0.15 to 0.4 of it, and some lie between.", "The hybrid's gaps of these glasses can miss those of real films by about 2 eV either way. Silica's is 9.9 eV against a measured 8.9 (Afanas'ev and Stesmans, 2000)."], "quench_ps": 15.0, "partly_crystallised": false, "density_g_cm3": 2.456, "optical_permittivity_zz": 2.228, "gap_ev": {"r2scan": 5.509, "hse06": 6.652, "dielectric_dependent_pbe0": 9.469, "dielectric_dependent_pbe0_with_vibrations": 9.208}, "cations": {"Mg": {"anions_around": 4.591, "median_bond_angstrom": 2.005}, "P": {"anions_around": 4.0, "median_bond_angstrom": 1.534}}, "largest_force_left_ev_angstrom": 0.038, "structure_from_learned_potential": {"lattice_angstrom": [[11.859, 0.0, 0.0], [0.0, 11.859, 0.0], [0.0, 0.0, 11.859]], "sites_fractional": [["O", 0.0765, 0.6469, 0.2135], ["O", 0.0476, 0.7803, 0.8291], ["O", 0.465, 0.8406, 0.2415], ["O", 0.8745, 0.6564, 0.6884], ["Mg", 0.6458, 0.1959, 0.8706], ["O", 0.3955, 0.9692, 0.8267], ["Mg", 0.3133, 0.5712, 0.9517], ["O", 0.4574, 0.7436, 0.5548], ["Mg", 0.6198, 0.4081, 0.4837], ["O", 0.0467, 0.8471, 0.3627], ["O", 0.6281, 0.6067, 0.8948], ["O", 0.1456, 0.9736, 0.5026], ["P", 0.5122, 0.6528, 0.875], ["O", 0.7249, 0.8312, 0.8021], ["Mg", 0.3704, 0.6004, 0.2233], ["O", 0.3158, 0.152, 0.7516], ["Mg", 0.6939, 0.4666, 0.8518], ["Mg", 0.0511, 0.9003, 0.7188], ["Mg", 0.106, 0.4981, 0.2933], ["Mg", 0.467, 0.9104, 0.5451], ["P", 0.307, 0.0235, 0.7397], ["O", 0.2767, 0.2596, 0.1325], ["P", 0.0292, 0.1567, 0.2357], ["P", 0.1281, 0.2718, 0.4329], ["O", 0.2567, 0.6613, 0.1002], ["Mg", 0.5286, 0.7748, 0.0996], ["P", 0.8962, 0.1161, 0.7743], ["O", 0.0929, 0.606, 0.4436], ["Mg", 0.0284, 0.9323, 0.2126], ["O", 0.9978, 0.4974, 0.6501], ["O", 0.5832, 0.0468, 0.9], ["P", 0.465, 0.007, 0.937], ["O", 0.7311, 0.9644, 0.2489], ["O", 0.0293, 0.3373, 0.9306], ["O", 0.5064, 0.2564, 0.802], ["O", 0.311, 0.9809, 0.1766], ["P", 0.2176, 0.6386, 0.4622], ["Mg", 0.9807, 0.3319, 0.6464], ["O", 0.4888, 0.0504, 0.2642], ["O", 0.4236, 0.5845, 0.8106], ["O", 0.6346, 0.4369, 0.1269], ["O", 0.0618, 0.6682, 0.0113], ["P", 0.9171, 0.5487, 0.7391], ["P", 0.6259, 0.8128, 0.7271], ["O", 0.7789, 0.446, 0.4472], ["O", 0.4531, 0.676, 0.9878], ["O", 0.9952, 0.2677, 0.1896], ["O", 0.02, 0.289, 0.4961], ["O", 0.837, 0.4228, 0.0677], ["O", 0.2798, 0.6103, 0.3545], ["O", 0.3977, 0.1065, 0.9849], ["Mg", 0.6207, 0.8501, 0.3236], ["P", 0.7745, 0.8811, 0.1578], ["O", 0.9289, 0.0839, 0.2732], ["O", 0.6293, 0.7228, 0.4289], ["O", 0.5627, 0.2964, 0.593], ["O", 0.6832, 0.7886, 0.1607], ["O", 0.988, 0.5762, 0.8511], ["O", 0.5451, 0.5565, 0.5409], ["O", 0.8352, 0.4593, 0.7764], ["P", 0.5405, 0.0879, 0.387], ["P", 0.2709, 0.3835, 0.105], ["O", 0.8894, 0.8321, 0.1979], ["O", 0.5811, 0.4417, 0.7397], ["P", 0.8327, 0.5218, 0.3609], ["O", 0.7366, 0.246, 0.1436], ["Mg", 0.9574, 0.7196, 0.3001], ["O", 0.5779, 0.9709, 0.4343], ["O", 0.1163, 0.2818, 0.7477], ["O", 0.3009, 0.4002, 0.9747], ["O", 0.6395, 0.1637, 0.3631], ["O", 0.4442, 0.1352, 0.4542], ["O", 0.3497, 0.9412, 0.3837], ["O", 0.2159, 0.7744, 0.4735], ["O", 0.7375, 0.5563, 0.2672], ["O", 0.2664, 0.5888, 0.5675], ["Mg", 0.7637, 0.1293, 0.259], ["P", 0.5125, 0.341, 0.7016], ["Mg", 0.3501, 0.2453, 0.8991], ["P", 0.1372, 0.7073, 0.1166], ["O", 0.4797, 0.907, 0.0114], ["O", 0.2191, 0.2174, 0.5104], ["O", 0.5238, 0.7671, 0.8052], ["Mg", 0.2495, 0.1067, 0.0861], ["P", 0.1082, 0.8566, 0.4767], ["O", 0.79, 0.9376, 0.0449], ["Mg", 0.2872, 0.0652, 0.4776], ["O", 0.1872, 0.1911, 0.9308], ["O", 0.8665, 0.6383, 0.4122], ["Mg", 0.2591, 0.2746, 0.6577], ["O", 0.3865, 0.3807, 0.6798], ["O", 0.0968, 0.0779, 0.1576], ["O", 0.3578, 0.4528, 0.1679], ["Mg", 0.7341, 0.9614, 0.8968], ["P", 0.3956, 0.9501, 0.264], ["O", 0.5391, 0.6087, 0.2048], ["Mg", 0.4033, 0.5516, 0.6474], ["O", 0.9219, 0.0005, 0.729], ["O", 0.6486, 0.7111, 0.6419], ["P", 0.6146, 0.51, 0.2371], ["O", 0.1949, 0.6259, 0.8541], ["O", 0.0329, 0.8078, 0.5713], ["O", 0.1923, 0.9762, 0.763], ["O", 0.5817, 0.9131, 0.6666], ["P", 0.7316, 0.3535, 0.0769], ["O", 0.1116, 0.1716, 0.3422], ["O", 0.7882, 0.1105, 0.8479], ["O", 0.5702, 0.4383, 0.3298], ["Mg", 0.9681, 0.647, 0.5508], ["O", 0.9333, 0.4791, 0.2956], ["P", 0.5684, 0.6834, 0.5326], ["Mg", 0.997, 0.3873, 0.0808], ["O", 0.3484, 0.9927, 0.6218], ["O", 0.1516, 0.4358, 0.13], ["O", 0.173, 0.3738, 0.3742], ["P", 0.0869, 0.2429, 0.8704], ["O", 0.1274, 0.8324, 0.1265], ["O", 0.683, 0.3327, 0.9566], ["O", 0.9986, 0.1414, 0.8599], ["O", 0.8843, 0.2121, 0.6933], ["P", 0.0796, 0.6699, 0.8784]]}, "structure_after_r2scan": {"lattice_angstrom": [[11.728, 0.22, -0.086], [0.22, 11.885, 0.198], [-0.086, 0.198, 11.885]], "sites_fractional": [["O", 0.0792, 0.6477, 0.2057], ["O", 0.0477, 0.7797, 0.8154], ["O", 0.469, 0.8418, 0.2468], ["O", 0.8728, 0.6599, 0.6839], ["Mg", 0.6446, 0.192, 0.8823], ["O", 0.396, 0.9688, 0.829], ["Mg", 0.3211, 0.5698, 0.9524], ["O", 0.4529, 0.7421, 0.5608], ["Mg", 0.6216, 0.4098, 0.4908], ["O", 0.0522, 0.8539, 0.3576], ["O", 0.638, 0.6002, 0.8947], ["O", 0.1438, 0.975, 0.5043], ["P", 0.5197, 0.6496, 0.8778], ["O", 0.7305, 0.8245, 0.8006], ["Mg", 0.3657, 0.5954, 0.222], ["O", 0.3144, 0.1536, 0.7502], ["Mg", 0.7048, 0.4601, 0.8516], ["Mg", 0.054, 0.9061, 0.7096], ["Mg", 0.1028, 0.4958, 0.2838], ["Mg", 0.4638, 0.9095, 0.543], ["P", 0.3063, 0.0259, 0.7395], ["O", 0.2777, 0.2568, 0.135], ["P", 0.0279, 0.1594, 0.2389], ["P", 0.1238, 0.2741, 0.4338], ["O", 0.2587, 0.6613, 0.0938], ["Mg", 0.5294, 0.7688, 0.1066], ["P", 0.8944, 0.1191, 0.7718], ["O", 0.0893, 0.6187, 0.4338], ["Mg", 0.0294, 0.9351, 0.2058], ["O", 0.0045, 0.5037, 0.6456], ["O", 0.5854, 0.0402, 0.9012], ["P", 0.4668, 0.003, 0.9386], ["O", 0.7308, 0.9624, 0.2453], ["O", 0.0186, 0.3322, 0.9266], ["O", 0.5052, 0.2519, 0.8064], ["O", 0.3076, 0.979, 0.178], ["P", 0.2164, 0.6414, 0.459], ["Mg", 0.97, 0.3401, 0.6427], ["O", 0.4834, 0.0518, 0.2653], ["O", 0.4306, 0.585, 0.813], ["O", 0.6313, 0.4384, 0.1308], ["O", 0.0614, 0.674, 0.0031], ["P", 0.9219, 0.5515, 0.7343], ["P", 0.6279, 0.8079, 0.7284], ["O", 0.782, 0.4536, 0.4553], ["O", 0.4617, 0.6703, 0.9902], ["O", 0.9926, 0.2729, 0.1931], ["O", 0.0145, 0.2952, 0.4944], ["O", 0.8317, 0.4248, 0.0641], ["O", 0.2831, 0.6149, 0.3553], ["O", 0.3994, 0.1039, 0.9852], ["Mg", 0.6259, 0.8465, 0.3265], ["P", 0.7754, 0.8781, 0.1576], ["O", 0.9293, 0.0857, 0.2747], ["O", 0.6261, 0.7189, 0.4352], ["O", 0.5595, 0.296, 0.5966], ["O", 0.6871, 0.7855, 0.166], ["O", 0.9919, 0.5767, 0.847], ["O", 0.5437, 0.5541, 0.548], ["O", 0.8443, 0.4582, 0.7689], ["P", 0.5387, 0.0843, 0.3873], ["P", 0.2708, 0.3807, 0.1044], ["O", 0.8941, 0.8312, 0.1991], ["O", 0.5877, 0.4316, 0.7447], ["P", 0.8322, 0.5275, 0.3648], ["O", 0.7402, 0.2483, 0.1516], ["Mg", 0.9701, 0.7192, 0.305], ["O", 0.58, 0.9654, 0.4341], ["O", 0.1116, 0.2864, 0.7457], ["O", 0.3041, 0.3985, 0.9756], ["O", 0.6366, 0.1588, 0.3629], ["O", 0.4423, 0.1308, 0.4554], ["O", 0.349, 0.9416, 0.3865], ["O", 0.2179, 0.7753, 0.476], ["O", 0.7345, 0.5559, 0.2685], ["O", 0.2597, 0.5833, 0.5658], ["Mg", 0.7615, 0.1244, 0.2625], ["P", 0.5131, 0.3388, 0.7061], ["Mg", 0.3506, 0.2452, 0.8972], ["P", 0.137, 0.7097, 0.1082], ["O", 0.4806, 0.9016, 0.0143], ["O", 0.2162, 0.2188, 0.5146], ["O", 0.528, 0.7665, 0.81], ["Mg", 0.2493, 0.1081, 0.0845], ["P", 0.1085, 0.8606, 0.4742], ["O", 0.7876, 0.9328, 0.0425], ["Mg", 0.2835, 0.0678, 0.4764], ["O", 0.1875, 0.1924, 0.9303], ["O", 0.8625, 0.6449, 0.4091], ["Mg", 0.2574, 0.2819, 0.6569], ["O", 0.3852, 0.385, 0.6861], ["O", 0.0976, 0.0832, 0.1611], ["O", 0.3545, 0.4486, 0.1699], ["Mg", 0.7402, 0.9555, 0.89], ["P", 0.3952, 0.95, 0.2669], ["O", 0.5338, 0.6091, 0.2068], ["Mg", 0.3993, 0.5555, 0.6518], ["O", 0.9203, 0.0053, 0.7247], ["O", 0.6472, 0.7042, 0.6478], ["P", 0.6131, 0.5089, 0.2403], ["O", 0.199, 0.6234, 0.8517], ["O", 0.03, 0.8121, 0.5655], ["O", 0.1909, 0.9811, 0.7627], ["O", 0.5811, 0.9086, 0.664], ["P", 0.729, 0.3544, 0.0805], ["O", 0.1098, 0.1724, 0.3474], ["O", 0.7893, 0.1101, 0.8489], ["O", 0.5719, 0.4365, 0.3343], ["Mg", 0.9662, 0.6546, 0.5479], ["O", 0.9339, 0.4841, 0.3011], ["P", 0.5659, 0.6803, 0.539], ["Mg", 0.9945, 0.3854, 0.0736], ["O", 0.3474, 0.9944, 0.6232], ["O", 0.1482, 0.4346, 0.1233], ["O", 0.1701, 0.3736, 0.3721], ["P", 0.0834, 0.2425, 0.8666], ["O", 0.1259, 0.8346, 0.1168], ["O", 0.6788, 0.3304, 0.9623], ["O", 0.0011, 0.1391, 0.8547], ["O", 0.8775, 0.2185, 0.692], ["P", 0.0816, 0.6703, 0.8714]]}, "run_times": ["r²SCAN and HSE06 on the channel's crystal in our DFT code (8 atoms): 26 s on 16 vCPUs (Intel Xeon).", "melt, quench and vibrations of the glass with PET-MAD, 6 runs (121 atoms): 3,923 to 8,839 s each on 4 vCPUs (AMD EPYC).", "r²SCAN relaxation of the glass in our DFT code, 6 runs (121 atoms): 111 to 966 s each on 16 vCPUs (AMD EPYC, Intel Xeon).", "levels of the glass in our DFT code, once with HSE06 and twice with dielectric-dependent PBE0, 6 runs (121 atoms): 343 to 695 s each on 16 vCPUs (AMD EPYC, Intel Xeon).", "melt and quench of the insulator on the channel with PET-MAD, 10 runs (236 atoms): 563 to 3,127 s each on 16 vCPUs (AMD EPYC, Intel Xeon).", "r²SCAN relaxation of the stack in our DFT code, 10 runs (236 atoms): 130 to 416 s each on 16 vCPUs (AMD EPYC, Intel Xeon)."]}